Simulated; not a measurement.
{"formula": "BaEr2CoO5", "space_group": "Pnma", "property": "refractive index and optical absorption", "method": {"name": "r²SCAN+U by independent particles, moved to HSE06's gap, without excitons, local fields, phonons or spin–orbit coupling", "program": "our DFT code", "known_error": "We have no test on magnets or with 4f electrons held in the core, and in our tests on 54 other crystals with direct gaps over 1.2 eV, it missed the refractive index measured below the gap by 3% on average."}, "notes": ["In a magnet one shift for all transitions is crude, and those within an ion's own shell, which colour many such crystals, are missing. The 4f electrons of Er are held in the core, so every transition from or to them is missing, and the real crystal can absorb light below these onsets.", "The onsets share the error of HSE06's gap. In our tests on 44 magnetic insulators of 3d metals, HSE06 missed the measured gap, mostly an edge of absorption, by 0.7 eV on average, and was usually too wide.", "The remaining notes are on the crystal's structure and ground state.", "Er is calculated as trivalent, with its 4f electrons held in the core, so their moment and levels are left out. Its PAW file is pslibrary's, regenerated with an added f projector that was set by agreement with VASP.", "In our tests on oxides, the gap in r²SCAN with a U missed measured ones by 0.5 eV on average, and was about as often too wide as too narrow.", "r²SCAN+U can choose the wrong magnetic order, or give one to a crystal that really has none."], "caution": "Some of these results are doubtful; see the notes after them.", "values": {"refractive_index_at_long_wavelengths": 2.01, "electronic_permittivity": 4.06, "refractive_index_at_589_nm": 2.05, "refractive_index_at_589_nm_by_polarisation": {"along a": 2.07, "along b": 2.03, "along c": 2.06}, "birefringence_at_long_wavelengths": 0.034, "birefringence_at_589_nm": 0.039, "abbe_number": 36, "onset_of_direct_absorption_at_1_per_μm_eV": 4.02, "onset_above_band_gap_eV": 0.13, "onset_of_direct_absorption_at_10_per_μm_eV": 5.3, "direct_absorption_at_589_nm_per_μm": 0, "efficiency_of_an_ideal_solar_cell_0.5_μm_thick_by_direct_absorption_percent": 0.0}, "structure": {"cell": {"a": 12.181, "b": 5.672, "c": 7.003}, "sites": [["Ba", "4c", 0.0994, 0.25, 0.0791], ["Er", "4c", 0.2083, 0.25, 0.6213], ["Er", "4c", 0.4257, 0.25, 0.9018], ["Co", "4c", 0.3468, 0.25, 0.307], ["O", "4c", 0.3973, 0.25, 0.5783], ["O", "8d", 0.0654, 0.5022, 0.6659], ["O", "8d", 0.2246, 0.4997, 0.3628]], "relaxed_in": "r²SCAN+U (U = 2.3 eV on Co)", "starting_structure": "a measured one from the Crystallography Open Database"}, "ground_state": {"method": "r²SCAN+U", "program": "our DFT code", "energy_above_hull_meV_per_atom": 0, "magnetic_order_without_4f_moments": "antiferromagnetic"}, "notes_on_the_results": {"notes": ["Every transition is moved up by 0.96 eV, which makes the least direct gap 3.89 eV, as in HSE06. That is also its band gap.", "The transition across r²SCAN+U's least direct gap is forbidden or nearly so: its Kane energy 2|p|²/m is under 0.01 eV. The first transition at that point whose mean Kane energy is 1 eV or more lies 2.18 eV higher.", "Some polarisation reaches 1 per μm at 3.97 eV, and at 4.17 eV all of them do, a spread of 0.20 eV. By axis, it is first reached at 3.97 eV along a, 4.08 eV along b and 4.17 eV along c.", "Up to 11 eV, the mean ε₂, smoothed by 0.1 eV, has peaks of 0.41 at 4.3 eV and 5.5 at 9.1 eV.", "The order of its spins splits polarisations that the given structure makes alike, so the spread of the onsets is unsure, and the birefringence may owe something to that order."]}, "run_times": {"this_property": ["Our DFT code, HSE06 single point with band energies (72 atoms, 4 k-points, bands at 5 k-points, spin-polarised): 53 min on 32 vCPUs (AMD EPYC).", "Our DFT code, r²SCAN+U single point with independent-particle optics (72 atoms, 48 k-points, 685 bands, k·p interpolation between the k-points, spin-polarised): 11 min on 16 vCPUs (AMD EPYC).", "Our DFT code, r²SCAN+U single point with independent-particle optics (72 atoms, 48 k-points, 1 k-point for the optics, 270 empty bands, spin-polarised): 20 min on 16 vCPUs (AMD EPYC).", "Together these used 37 vCPU-hours."]}}